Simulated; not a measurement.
{"formula": "HfNbN", "space_group": "P4/nmm", "property": "band gap", "method": {"name": "HSE06, without phonons or spin–orbit coupling", "program": "dft", "known_error": "In our tests HSE06 closed several narrow gaps, of up to 0.3 eV, and an optical one of 0.75 eV. A zero can also be false where the real crystal has a lower symmetry."}, "notes": ["The calculation keeps the crystal's symmetry, so it could miss a gap that needs orbitals or charges to order, or atoms to pair."], "structure": {"origin_choice": 2, "cell": {"a": 3.285, "c": 7.812}, "sites": [["Hf", "2c", 0.25, 0.25, 0.149], ["Nb", "2c", 0.25, 0.25, 0.5852], ["N", "2c", 0.25, 0.25, 0.8688]], "relaxed_in": "r²SCAN", "starting_structure": "a calculated one from the Alexandria database"}, "values": {"band_gap_eV": 0.0}, "ground_state": {"method": "r²SCAN", "program": "dft", "energy_above_hull_meV_per_atom": 45, "band_gap_eV": 0.0, "band_gap_with_spin_orbit_eV": 0.0, "magnetic_order": "none"}, "run_times": {"this_property": ["HSE06 single point with band energies (6 atoms, 216 k-points, bands at 11 k-points): 12 s on 16 vCPUs (AMD EPYC).", "HSE06 single point (6 atoms, 216 k-points): 13 s on 16 vCPUs (AMD EPYC).", "Together these used 6.7 vCPU-minutes."]}}